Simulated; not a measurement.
{"formula": "Eu6ReO12", "space_group": "R-3", "property": "band gap", "method": {"name": "HSE06, without phonons or spin–orbit coupling", "program": "dft", "known_error": "We have no test on trivalent europium, whose empty 4f level may set the gap, and in our tests on three chalcogenides of divalent europium, whose gaps start from 4f levels, HSE06 was 1 to 1.5 eV narrower than the measured gap."}, "notes": ["HSE06 with spin–orbit coupling isn't set up here for magnets.", "Spin–orbit coupling, which is left out, splits a partly filled f shell, and may change this gap markedly.", "The remaining notes are on the crystal's structure and ground state.", "r²SCAN can make the volume of a compound of divalent Eu 5% too small. It also binds trivalent Eu too weakly, by about 0.6 eV for each Eu atom beyond its usual error, in our test against measurement.", "r²SCAN can choose the wrong magnetic order in a metal."], "caution": "The crystal's structure or ground state is in some doubt; see the notes after the results.", "values": {"band_gap_eV": 0.78, "gap_type": "direct", "valence_top_at": "Γ", "conduction_bottom_at": "Γ", "least_direct_gap_eV": 0.78, "band_gap_with_spin_orbit_eV": null}, "structure": {"cell": {"a": 9.966, "c": 9.631}, "sites": [["Eu", "18f", 0.0434, 0.2538, 0.6461], ["Re", "3a", 0, 0, 0], ["O", "18f", 0.0329, 0.226, 0.4016], ["O", "18f", 0.0403, 0.1746, 0.8915]], "relaxed_in": "r²SCAN", "starting_structure": "a guess, made by putting other elements into another crystal's structure, and relaxing or resizing it with learned potentials"}, "ground_state": {"method": "r²SCAN", "program": "dft", "energy_above_hull_meV_per_atom": 0, "band_gap_eV": 0.0, "band_gap_with_spin_orbit_eV": 0.0, "magnetic_order": "ferromagnetic"}, "notes_on_the_results": {"notes": ["Both edges belong to the majority spin.", "The structure was relaxed as a metal's, since r²SCAN leaves it no gap.", "The remaining notes are on the crystal's structure and ground state.", "Its Eu has a moment of about 6 μB, which marks it as trivalent, or nearly so. The real trivalent ion has no moment in its ground state, since its orbital moment, which is left out here, cancels its spin. r²SCAN also puts its one empty majority-spin 4f level at or just above the Fermi level, which closes any real gap or makes it far too narrow.", "r²SCAN puts europium's filled 4f states too high, which often closes a gap, and then makes its magnetic order unreliable. In that functional the crystal's electrons nearly fill whole bands, so the real one may well be a semiconductor."]}, "run_times": {"this_property": ["HSE06 single point with band energies, 2 runs (19 atoms, 4×4×4 k-mesh, spin-polarised): 2.2 min (bands at 4 k-points) and 3.6 min (bands at 3 k-points) on 16 vCPUs (Intel Xeon).", "HSE06 single point with band energies (19 atoms, 4×4×4 k-mesh, bands at 4 k-points, spin-polarised): 2.9 min on 32 vCPUs (Intel Xeon).", "PBEsol+U single point, 2 runs (19 atoms, 3×3×3 k-mesh, spin-polarised): 19 s each on 4 vCPUs (Intel Xeon).", "PBEsol+U search for the lowest filling of the orbitals (19 atoms, 3×3×3 k-mesh, spin-polarised, light settings): 12 min on 4 vCPUs (Intel Xeon).", "Together these used 4.0 vCPU-hours."]}}